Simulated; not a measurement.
{"formula": "YCo3P2", "space_group": "Pmmn", "property": "surface energy and work function", "of": {"face": "(0 1 1)", "terminations": ["P, with Co at 0.13 Å and Co3P at 0.68 Å beneath it as cut", "Y2Co, with P at 0.23 Å beneath it as cut"]}, "method": {"name": "r²SCAN on a slab", "program": "dft", "known_error": "In our r²SCAN tests on four faces of Fe and Ni, work functions were 0.25 to 1.0 eV too low, and Fe's mean surface energy matched measurement; other magnets' are untested."}, "notes": ["The slab was started in the crystal's magnetic order, and no other was tried at the face.", "The surface stress is rough: in our test on one face of a metal, it went from 0.8 to 1.9 N/m with the mesh and the thickness.", "The moments are sizes, for each element's outermost atoms, however deep those lie. Each is within a sphere whose radius is about 0.4 of its atom's shortest bond, so a change in that bond at the face changes the value by that alone.", "The cut breaks 22.0 Y–Co (2.94 to 3.15 Å), 13.6 Co–P (2.15 to 2.51 Å), 13.6 Y–P (2.79 to 2.94 Å) and 11.9 Co–Co (2.54 to 2.75 Å) bonds per nm², for the two new faces together.", "The slab's two sides differ, so its energy and stress are their means, and any pair of numbers is in the order of the terminations.", "The slab is bare and stoichiometric. A learned potential (PET-OMat) chose its cut and starting positions, from which r²SCAN relaxed it, with its middle held. A reconstruction may have been missed, and no other thickness was tried.", "The remaining notes are on the crystal's structure and ground state.", "r²SCAN puts the magnetic metals Cr, Fe and Co too low in energy beside many of their compounds, so one that has been made can seem unstable, most of all where that element is among its competing phases.", "r²SCAN can give a metal moments that are too large, or that the real one lacks, and can choose the wrong order."], "structure": {"origin_choice": 2, "cell": {"a": 3.689, "b": 10.424, "c": 12.118}, "sites": [["Y", "2a", 0.25, 0.25, 0.0211], ["Y", "4e", 0.25, 0.0672, 0.294], ["Co", "2a", 0.25, 0.25, 0.4868], ["Co", "2b", 0.25, 0.75, 0.3454], ["Co", "2b", 0.25, 0.75, 0.7968], ["Co", "4e", 0.25, 0.1305, 0.7895], ["Co", "4e", 0.25, 0.5467, 0.0694], ["Co", "4e", 0.25, 0.5834, 0.505], ["P", "2b", 0.25, 0.75, 0.1576], ["P", "2b", 0.25, 0.75, 0.618], ["P", "4e", 0.25, 0.0965, 0.6059], ["P", "4e", 0.25, 0.56, 0.8848]], "relaxed_in": "r²SCAN", "starting_structure": "a calculated one from the Materials Project", "slab": {"atoms": 72, "thickness_A": 15.8, "surface_cell": {"a": 3.69, "b": 15.98, "gamma": 90.0}}}, "values": {"mean_surface_energy_J_per_m2": 1.9, "work_function_eV": [4.49, 3.02], "mean_tensile_surface_stress_averaged_over_directions_N_per_m": 0.3, "outer_atoms_move_out_from_slab_middle_A": [{"P": -0.17}, {"Y": {"least": -0.23, "greatest": -0.09}, "Co": -0.04}], "moment_within_spheres_of_topmost_atoms_μB": [{"Co": 1.62}, {"Co": 1.03}], "their_moment_within_spheres_in_the_crystal_μB": [{"Co": 0.84}, {"Co": 0.29}]}, "ground_state": {"method": "r²SCAN", "program": "dft", "energy_above_hull_meV_per_atom": 8, "magnetic_order": "ferrimagnetic"}, "notes_on_the_results": {"notes": ["Another cut of this face gives 1.98 J/m²."]}, "run_times": {"this_property": ["The learned potential PET-OMat, first guess at the structure, which DFT may not use (36 atoms): 18 s on 4 vCPUs (Intel Xeon).", "The learned potential PET-OMat, screening and relaxations of candidate slabs, 4 runs: from 73 s (at most 96 atoms, 1 face) to 2.9 min (at most 116 atoms, 5 faces) on 16 vCPUs, summing to 7.5 min.", "r²SCAN relaxation in a fixed cell, 5 runs (spin-polarised, cell with vacuum): from 2.2 min (36 atoms, 40 k-points, 5 steps) to 40 min (72 atoms, 20 k-points, 9 steps) on 16 vCPUs (Intel Xeon), summing to 75 min.", "r²SCAN single point, 9 runs (spin-polarised): from 2.0 min (36 atoms, 90 k-points, cell with vacuum) to 18 min (72 atoms, 45 k-points, cell with vacuum) on 16 vCPUs, summing to 60 min.", "Together these used 38 vCPU-hours.", "These runs were for 5 cuts of its faces together."]}}